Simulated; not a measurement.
{"formula": "KHg2(SO3)Cl3", "space_group": "Cmc2_1", "property": "dielectric response", "method": {"name": "r²SCAN perturbation theory for the field, and r²SCAN+rVV10 finite displacements for the vibrations, at 0 K", "program": "dft", "known_error": "In our tests against measurements, in r²SCAN, electronic permittivities of main-group and closed-shell compounds were typically 4% too high (65 crystals)."}, "notes": ["The indices and the reflectance, at normal incidence, hold well below the gap and above the vibrations, and the polarisability is by Clausius and Mossotti's relation. A single permittivity is a mean over directions, and the single index and the reflectance follow from the mean electronic permittivity. The principal indices are listed lowest first, and the birefringence is their spread.", "Tensors have x along a and y in the plane of a and b, and a Born tensor is that of the atom at its site's listed position, with a row for each direction of the field. An element's sites are numbered in the structure's order.", "The listed frequencies are harmonic, at Γ and transverse, with each degenerate set given once. Stability away from Γ wasn't calculated.", "The values leave out spin–orbit coupling.", "The remaining notes are on the crystal's structure and ground state.", "The gap in r²SCAN+rVV10 is typically 20 to 30% too narrow, by our tests."], "caution": "Some of these results are doubtful; see the notes after them.", "values": {"static_permittivity": null, "electronic_permittivity": 3.28, "ionic_permittivity": null, "refractive_index": 1.81, "principal_refractive_indices": [1.763, 1.803, 1.866], "birefringence": 0.103, "reflectance_below_the_gap": 0.083, "electronic_polarisability_Å3_per_formula_unit": 21.7, "static_permittivity_tensor": null, "electronic_permittivity_tensor": [[3.11, 0, 0], [0, 3.48, 0], [0, 0, 3.25]], "born_charges_e": [{"site": "K", "mean": 1.41, "tensor": [[1.21, 0, 0], [0, 1.71, -0.02], [0, -0.02, 1.32]]}, {"site": "Hg1", "mean": 1.49, "tensor": [[1.67, 0, 0], [0, 1.5, -0.08], [0, 0.09, 1.32]]}, {"site": "Hg2", "mean": 1.98, "tensor": [[2.09, 0, 0], [0, 1.57, -0.3], [0, -0.04, 2.28]]}, {"site": "S", "mean": 3.14, "tensor": [[2.9, 0, 0], [0, 3.69, -0.01], [0, -0.05, 2.83]]}, {"site": "Cl1", "mean": -1.28, "tensor": [[-1.11, 0, 0], [0, -1.69, 0.16], [0, 0.37, -1.05]]}, {"site": "Cl2", "mean": -0.86, "tensor": [[-0.62, 0, 0], [0, -0.88, 0.44], [0, 0.31, -1.08]]}, {"site": "Cl3", "mean": -1.02, "tensor": [[-1.39, 0, 0], [0, -0.61, 0.18], [0, 0.31, -1.05]]}, {"site": "O1", "mean": -1.6, "tensor": [[-0.93, 0, 0], [0, -2.12, 0.91], [0, 0.69, -1.75]]}, {"site": "O2", "mean": -1.64, "tensor": [[-1.91, -0.19, -0.74], [-0.36, -1.59, -0.31], [-0.68, -0.1, -1.41]]}], "infrared_active_frequencies_cm-1": [13, 33, 41, 45, 46, 50, 53, 58, 63, 79, 80, 82, 82, 86, 90, 99, 100, 101, 103, 112, 129, 144, 169, 179, 187, 207, 214, 222, 234, 245, 271, 278, 298, 306, 350, 350, 503, 510, 515, 619, 633, 997, 1006, 1117, 1204, 1214], "permittivity_that_each_adds": null, "other_optical_frequencies_cm-1": [28, 40, 55, 83, 101, 130, 135, 146, 246, 504, 1117], "highest_polar_longitudinal_frequency_cm-1": 1221}, "structure": {"cell": {"a": 5.812, "b": 21.421, "c": 6.776}, "sites": [["K", "4a", 0, 0.2359, 0], ["Hg", "4a", 0, 0.06, 0.4668], ["Hg", "4a", 0, 0.4001, 0.3641], ["S", "4a", 0, 0.1682, 0.5502], ["Cl", "4a", 0, 0.0522, 0.9426], ["Cl", "4a", 0, 0.3448, 0.6578], ["Cl", "4a", 0, 0.4645, 0.0849], ["O", "4a", 0, 0.2073, 0.3743], ["O", "8b", 0.2092, 0.1775, 0.671]], "relaxed_in": "r²SCAN+rVV10", "starting_structure": "a calculated one from the Materials Project"}, "ground_state": {"method": "r²SCAN+rVV10", "program": "dft", "energy_above_hull_meV_per_atom": 55, "magnetic_order": "none"}, "notes_on_the_results": {"notes": ["Light that passes straight through the layers has indices of 1.763 and 1.803, which differ by 0.040.", "The static permittivity is too unsure to count as a result. A polar vibration, at 13 cm⁻¹, is too near zero to tell whether the crystal would distort, since for such a vibration a real frequency under 26 cm⁻¹ can't be told from an imaginary one. As calculated, the static permittivity would be 52.9 along a, 7.14 along b and 6.33 along c, with a mean of 22.1. The polar vibrations' mean frequency, weighted by what each adds and taken over inverse squares, is only roughly 15 cm⁻¹.", "The lowest optical vibration's kinetic energy is 47% K, 37% O and 15% Cl, and the highest one's 59% O and 41% S.", "The stiffness against its softest strain is too small, or too uncertain, to tell whether the structure is mechanically stable."]}, "run_times": {"this_property": ["r²SCAN+rVV10 finite-difference Γ-point phonons with their ground state (20 atoms, 24 k-points): 2.1 min on 16 vCPUs (AMD EPYC).", "r²SCAN DFPT permittivity and Born charges with their ground state (20 atoms, 24 k-points, further k-points of its own for the field's response): 30 s on 16 vCPUs (Intel Xeon).", "Together these used 41 vCPU-minutes."]}}